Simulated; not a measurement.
{"formula": "Cu3TaTeS3", "space_group": "R3m", "property": "quasiparticle band gap", "method": {"name": "G₀W₀ from r²SCAN with the DFT code's correction for the incomplete basis, without phonons or spin–orbit coupling, but for the values that name the coupling", "program": "The DFT code, with the basis correction from", "known_error": "In our tests on 40 compounds of Cu, G₀W₀ from r²SCAN with the basis correction and the self-energy's diagonal alone missed 26 measured band gaps by 0.3 eV on average (by 14% in the median) and by 0.8 at worst, and was too wide in 6 and too narrow in 20. It lay from 0.19 eV below to 0.78 eV above the 14 measured optical gaps, which excitons can lower, and differed from them by 7% in the median. Spin–orbit coupling was included in those tests."}, "notes": ["For the gap with spin–orbit coupling, each band edge is moved as the coupling moves it in r²SCAN.", "Coordinates of k are in the reciprocal axes of the conventional cell."], "structure": {"cell": {"a": 8.073, "c": 9.37}, "sites": [["Cu", "9b", 0.1631, 0.8369, 0], ["Ta", "3a", 0, 0, 0.1708], ["Te", "3a", 0, 0, 0.4526], ["S", "9b", 0.1788, 0.8212, 0.7524]], "relaxed_in": "r²SCAN", "starting_structure": "a calculated one, made by putting other elements into a structure from the Materials Project or the Crystallography Open Database and relaxing it with the learned potential PET-OMat"}, "values": {"band_gap_eV": 2.65, "gap_type": "indirect", "valence_top_at": "zone-boundary point k = (0, 1, 0.5)", "conduction_bottom_at": "zone-boundary point k = (0.5, 0, 0.5)", "least_direct_gap_eV": 3.17, "least_direct_gap_at": "zone-boundary point k = (0.5, 0, 0.5)", "numerical_error_eV": 0.25, "quasiparticle_weight_at_valence_top": 0.73, "quasiparticle_weight_at_conduction_bottom": 0.76, "gap_between_the_same_states_in_r²SCAN_eV": 1.76, "gap_between_the_same_states_with_bare_exchange_eV": 9.6, "band_gap_with_spin_orbit_eV": 2.57, "least_direct_gap_with_spin_orbit_eV": 3.15}, "ground_state": {"method": "r²SCAN", "program": "dft", "energy_above_hull_meV_per_atom": 0, "band_gap_eV": 1.76, "band_gap_with_spin_orbit_eV": 1.69, "magnetic_order": "none"}, "notes_on_the_results": {"notes": ["On 32 k-points, with the screening and the empty bands cut off at 100 eV, G₀W₀'s gap is an unconverged 2.47 eV between the final edge states. Extrapolating the mesh, from 16 and 32 points, changes that by 0.00 eV. The DFT code's own correction for the incomplete basis, taken from two further runs on that finer mesh, one without it and one with it and with the program's own choice of bands and screening cutoff, changes it by +0.17 eV. The numerical error is about ±0.25 eV, mostly from the basis. The basis's share of that error isn't measured for this crystal, but is taken as 40% of the correction, and at least 0.25 eV.", "The compact d levels of Cu converge very slowly with the basis in GW, so where they form a band edge, the gap rests on the DFT code's correction for that basis, and may be off by a few tenths of an eV.", "As is usual, this G₀W₀ takes only the self-energy's diagonal, and linearises the quasiparticle equation. The weights Z are from the runs without the basis correction.", "The DFT code gives the quasiparticle levels and their correction for the basis, and our own scripts extrapolate them in k-points and interpolate them onto a denser mesh of k-points."]}, "run_times": {"this_property": ["G₀W₀@r²SCAN quasiparticle energies with their ground state, 2 runs (8 atoms, 452 bands, 100 eV screening cutoff): 26 s (16 k-points) and 38 s (32 k-points) on 4 vCPUs (Intel Xeon).", "r²SCAN single point with band energies, 2 runs (8 atoms, 54 k-points): 8 s (bands at 6 k-points) and 10 s (bands at 1 k-point) on 4 vCPUs (Intel Xeon).", "G₀W₀@r²SCAN quasiparticle energies without the basis correction, with their ground state (8 atoms, 32 k-points, 452 bands, 100 eV screening cutoff): 22 s on 4 vCPUs (Intel Xeon).", "G₀W₀@r²SCAN quasiparticle energies with the basis correction, with their ground state (8 atoms, 32 k-points, 297 bands, 101 eV screening cutoff): 23 s on 4 vCPUs (Intel Xeon).", "r²SCAN+SOC single point with band energies (8 atoms, 54 k-points, with a search for the band edges over many further k-points): 6 s on 16 vCPUs (AMD EPYC).", "Together these used 10 vCPU-minutes."]}}